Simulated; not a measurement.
{"subject": "A step of wet etching: the Si–C bond of SiF₃–CH₃, attacked in water by OH⁻, with 2 further water molecules", "context": "The cluster is a free molecule that stands for one site of a low-k organosilicate, with no lattice to hold it. The etchant is met in TMAH, KOH and ammonia baths. Clusters and etchants are crossed systematically, so this needn't be a workable etch, and one step's rate isn't a film's etch rate.", "cluster_smiles": "F[Si:1](F)(F)[CH3:2]", "etchant_smiles": "[OH-:3]", "numbered_atoms": "1 is the centre, 2 leaves it, and 3 or an atom like it attacks. Protons on N, O, S and halogens are free to move, so the names are of the starting forms.", "total_charge": -1, "method": {"search": "A learned potential (OrbMol-v2), with a correction for the solvent that we fitted to DFT, searched at random for the complexes, intermediates and saddles, with protons passing directly or by way of the other molecules. It kept only paths on which the named etchant breaks the named bond, though a water may bind the centre too, and which leave the cluster's other bonds whole. So an attack by another of the molecules, on another bond or on a capping group may be faster. Most of that search ran on a quicker network that we taught to copy the potential, which then refined the lowest. All structures are closed shells, so no path by way of radicals, or of the solid's own electrons and holes, was searched.", "structures_and_vibrations": "B3LYP-D4 in PySCF, in a C-PCM continuum of water with SMD's radii (but at least 2 Å for metals), then converged the lowest candidates, followed each saddle downhill to both its ends by relaxations in short steps, and gave the vibrations, by differences of its forces. Its basis is def2-SVP on H to F, and def2-TZVP on heavier atoms without the main groups' f functions, with diffuse functions on N, chalcogens and halogens. Every structure, vibration and energy here is from DFT or beyond. ", "energies": "Final energies are single points by PySCF, in the def2-TZVPD basis with density fitting, in SMD's continuum of water at 25 °C, with SMD18's radii for Br and I and at least 2 Å for each metal. Elements past Kr have def2's scalar-relativistic core potentials, and there is no other relativity, no spin–orbit coupling and no counterpoise correction. The second continuum is C-PCM, with 1.2 times the van der Waals radii (1.32 Å for H, and at least 2.4 Å for metals) and no surface tensions. The values in a vacuum are on the same structures. There most ions with two or more negative charges don't bind their last electrons, which only the basis holds in. CCSD(T) is a composite estimate of its basis limit in a vacuum, with ωB97M-V's solvation energy added: Hartree–Fock in quadruple zeta, MP2's correlation extrapolated from triple and quadruple zeta (both by PySCF), and Psi4's DLPNO-CCSD(T) less its local MP2 in triple zeta, with its normal cut-offs, but for a tight one on pairs and looser ones on triples. The bases are jun-cc-pV(n+d)Z for H, B to F and Al to Cl, cc-pwCVnZ for the d block, and aug-cc-pwCVnZ less its highest diffuse shell for the heavier p block, with core potentials from Cu on. The d block's outer cores and the heavier p block's d shells are correlated, and other cores are frozen. On 14 small reactions of ours, the local approximation was 0.014 eV (0.6% of their mean size) from canonical CCSD(T) on average, and at most 0.04 eV (3%), and bound every complex a little too weakly.", "charges_and_bond_orders": "Charges, Wiberg's bond orders (both in intrinsic atomic orbitals) and frontier levels are ωB97M-V's in SMD. Atoms are numbered by their lines in that point's own structure, and angles are in degrees.", "free_energies": "A free energy adds to each method's energy the zero-point and thermal terms of a rigid rotor and harmonic oscillator, with Grimme's free-rotor entropy for soft modes, at 1 mol/L. Each state is the lowest arrangement that was found for it, with no symmetry number or entropy of conformers, so values are for one bond. Changes of conformer and of hydrogen bonds, the moves of protons away from an intermediate's centre or within the reactants' and products' complexes, and a metal's uptake of water are all taken to be fast.", "barriers_and_rates": "The barrier is the largest rise in free energy along the path, from the separate reactants, their complex, or any intermediate that is reached before that rise's top. B3LYP-D4, with estimated thermal terms, judges which minima off the path are so reached. But where such a minimum seemed deep enough to raise the barrier, and its way in lay within about 30 kJ/mol of that top, ωB97M-V at 25 °C settles it for all methods. Every method's barrier is along the path that is lowest by ωB97M-V, which needn't be its own lowest. Rates are Eyring's, with no tunnelling or recrossing. The continuum is that of pure water at 25 °C at every temperature, which is a rough stand-in for a hot or concentrated bath, and its own entropy is counted in the energy. Bringing molecules together costs a gas's entropy here, so a barrier from the separate reactants probably grows too fast with temperature, by roughly 15 kJ/mol in 100 K, and these rates give no reliable activation energy."}, "known_errors": "These calculations missed their check against measurements, in every method. On 31 measured rates of molecules in water, ωB97M-V's barriers are 13 kJ/mol (17%) off on average, which is over a hundredfold in rate. It orders 49 of 53 clearly different pairs of molecules' rates rightly, but its differences are about as far off as the measured ones are large. Against 19 etch rates of Si, Ge and their compounds, each taken as one site's barrier, it's 27 kJ/mol (30%) off, and orders only 16 of 21 clear pairs rightly, so it doesn't predict selectivities. Its 22 activation energies are 30 kJ/mol (51%) too low on average. No molecule tested an oxidation, fluoride's attack on Si, or any bond of Si or Ge but Si–O, and nothing tested HfO₂, ZrO₂, a low-k film or any III–V compound but AlN. Water's own path also runs in such a bath, so a barrier above water's doesn't mean that this etchant slows the step. In our own tests, three new searches in place of the one, with an earlier and less thorough way of following them up, moved 102 barriers by 4 kJ/mol (6%) on average, 13 of them by over 10, and by at most 26. Converging and vibrating the structures again in a triple-zeta basis on every atom moved 21 smaller cases' barriers by 1.2 kJ/mol (1.4%) on average, and by at most 4. The forces leave out the grid's response. Adding it, on a finer grid, moved 34 structures' free energies by 0.3 kJ/mol on average (0.4% of a typical barrier), and by at most 3.", "separate_reactants": {"about": "The zero of every level is the cluster alone at 1 mol/L, and the etchant together with its waters at 1 mol/L, each in the continuum.", "cluster": {"centre": "Si2", "centre's_charge": 2.04, "centre's_neighbours": [{"atoms": "Si2–C1", "group": "CH₃, which leaves", "length_ang": 1.815, "bond_order": 0.85, "charge": -0.97}, {"atoms": "Si2–F3", "group": "F", "length_ang": 1.599, "bond_order": 0.65, "charge": -0.57, "hydrogen_bonds_accepted": 0, "angle_from_the_leaving_atom": 113}, {"atoms": "Si2–F4", "group": "F", "length_ang": 1.599, "bond_order": 0.65, "charge": -0.57, "hydrogen_bonds_accepted": 0, "angle_from_the_leaving_atom": 113}, {"atoms": "Si2–F5", "group": "F", "length_ang": 1.599, "bond_order": 0.65, "charge": -0.57, "hydrogen_bonds_accepted": 0, "angle_from_the_leaving_atom": 113}], "highest_filled_eV": -12.514, "lowest_empty_eV": 0.85}, "etchant_with_its_waters": {"molecules": "OH⁻ + 2 H₂O", "highest_filled_eV": -9.597}}, "mechanism": "associative: the centre takes a new group, and the bond breaks afterwards", "lowest_path_found": [{"point": "the reactants' complex", "molecules": "SiCH₃F₃ + OH⁻ + 2 H₂O", "free_energy_at_25_C_kJ_per_mol": {"ωB97M-V": 31.8, "PBE0-D3(BJ)": 33.9, "r²SCAN-D4": 30.2, "LC-ωPBE-D3(BJ)": 35.2, "CCSD(T)": 33.5, "ωB97M-V in C-PCM": 34.6}, "energy_without_thermal_terms_by_ωB97M-V_kJ_per_mol": -14.9, "centre": "Si2", "centre's_charge": 2.02, "centre's_neighbours": [{"atoms": "Si2–C5", "group": "CH₃, which leaves", "length_ang": 1.815, "bond_order": 0.85, "charge": -0.96}, {"atoms": "Si2–F1", "group": "F", "length_ang": 1.6, "bond_order": 0.65, "charge": -0.57, "hydrogen_bonds_accepted": 0, "angle_from_the_leaving_atom": 115}, {"atoms": "Si2–F3", "group": "F", "length_ang": 1.599, "bond_order": 0.65, "charge": -0.57, "hydrogen_bonds_accepted": 0, "angle_from_the_leaving_atom": 115}, {"atoms": "Si2–F4", "group": "F", "length_ang": 1.604, "bond_order": 0.65, "charge": -0.58, "hydrogen_bonds_accepted": 0, "angle_from_the_leaving_atom": 112}]}, {"point": "saddle 1", "what": "Between the two ends of its descents, Si2–O8 forms and H15 moves from O8 to O6.", "unstable_mode_per_cm": "58i", "that_mode_mostly_changes": ["Si2–O8"], "free_energy_at_25_C_kJ_per_mol": {"ωB97M-V": 34.8, "PBE0-D3(BJ)": 37.7, "r²SCAN-D4": 33.2, "LC-ωPBE-D3(BJ)": 38.7, "CCSD(T)": 37.3, "ωB97M-V in C-PCM": 37.8}, "energy_without_thermal_terms_by_ωB97M-V_kJ_per_mol": -14.0, "centre": "Si2", "centre's_charge": 2.01, "centre's_neighbours": [{"atoms": "Si2–C5", "group": "CH₃, which leaves", "length_ang": 1.82, "bond_order": 0.84, "charge": -0.96}, {"atoms": "Si2–F1", "group": "F", "length_ang": 1.599, "bond_order": 0.65, "charge": -0.57, "hydrogen_bonds_accepted": 0, "angle_from_the_leaving_atom": 116}, {"atoms": "Si2–F3", "group": "F", "length_ang": 1.598, "bond_order": 0.65, "charge": -0.57, "hydrogen_bonds_accepted": 0, "angle_from_the_leaving_atom": 117}, {"atoms": "Si2–F4", "group": "F", "length_ang": 1.612, "bond_order": 0.63, "charge": -0.59, "hydrogen_bonds_accepted": 0, "angle_from_the_leaving_atom": 109}, {"atoms": "Si2–O8", "group": "OH₂", "length_ang": 2.97, "bond_order": 0.06, "charge": -0.86, "hydrogen_bonds_accepted": 0, "angle_from_the_leaving_atom": 81}], "other_changing_bonds": [{"atoms": "O6–H15", "length_ang": 1.553, "bond_order": 0.21}, {"atoms": "O8–H15", "length_ang": 1.029, "bond_order": 0.66}], "other_imaginary_modes_counted_as_real_per_cm": ["7i"]}, {"point": "intermediate 1", "what": "an adduct", "molecules": "SiCH₄OF₃⁻ + 2 H₂O", "free_energy_at_25_C_kJ_per_mol": {"ωB97M-V": -58.1, "PBE0-D3(BJ)": -49.8, "r²SCAN-D4": -52.4, "LC-ωPBE-D3(BJ)": -54.4, "CCSD(T)": -56.1, "ωB97M-V in C-PCM": -68.5}, "energy_without_thermal_terms_by_ωB97M-V_kJ_per_mol": -124.0, "centre": "Si2", "centre's_charge": 1.91, "centre's_neighbours": [{"atoms": "Si2–C5", "group": "CH₃, which leaves", "length_ang": 1.867, "bond_order": 0.77, "charge": -0.94}, {"atoms": "Si2–F1", "group": "F", "length_ang": 1.734, "bond_order": 0.48, "charge": -0.67, "hydrogen_bonds_accepted": 0, "angle_from_the_leaving_atom": 95}, {"atoms": "Si2–F3", "group": "F", "length_ang": 1.746, "bond_order": 0.45, "charge": -0.64, "hydrogen_bonds_accepted": 1, "angle_from_the_leaving_atom": 92}, {"atoms": "Si2–F4", "group": "F", "length_ang": 1.656, "bond_order": 0.59, "charge": -0.61, "hydrogen_bonds_accepted": 0, "angle_from_the_leaving_atom": 119}, {"atoms": "Si2–O6", "group": "OH", "length_ang": 1.69, "bond_order": 0.68, "charge": -0.88, "hydrogen_bonds_accepted": 1, "angle_from_the_leaving_atom": 123}]}, {"point": "saddle 2", "what": "Between the two ends of its descents, Si2–O7 forms, Si2–C5 breaks and H13 moves from O7 to C5.", "unstable_mode_per_cm": "1456i", "that_mode_mostly_changes": ["C5–H13", "O7–H13"], "free_energy_at_25_C_kJ_per_mol": {"ωB97M-V": 83.6, "PBE0-D3(BJ)": 88.6, "r²SCAN-D4": 75.5, "LC-ωPBE-D3(BJ)": 85.7, "CCSD(T)": 94.4, "ωB97M-V in C-PCM": 73.8}, "energy_without_thermal_terms_by_ωB97M-V_kJ_per_mol": 23.9, "centre": "Si2", "centre's_charge": 1.94, "centre's_neighbours": [{"atoms": "Si2–C5", "group": "CH₃, which leaves", "length_ang": 2.18, "bond_order": 0.36, "charge": -0.92}, {"atoms": "Si2–F1", "group": "F", "length_ang": 1.705, "bond_order": 0.5, "charge": -0.65, "hydrogen_bonds_accepted": 0, "angle_from_the_leaving_atom": 88}, {"atoms": "Si2–F3", "group": "F", "length_ang": 1.684, "bond_order": 0.54, "charge": -0.64, "hydrogen_bonds_accepted": 0, "angle_from_the_leaving_atom": 170}, {"atoms": "Si2–F4", "group": "F", "length_ang": 1.684, "bond_order": 0.51, "charge": -0.65, "hydrogen_bonds_accepted": 0, "angle_from_the_leaving_atom": 89}, {"atoms": "Si2–O7", "group": "OH₂", "length_ang": 1.899, "bond_order": 0.4, "charge": -0.81, "hydrogen_bonds_accepted": 0, "angle_from_the_leaving_atom": 78}, {"atoms": "Si2–O8", "group": "OH", "length_ang": 1.716, "bond_order": 0.61, "charge": -0.89, "hydrogen_bonds_accepted": 1, "angle_from_the_leaving_atom": 92}], "other_changing_bonds": [{"atoms": "C5–H13", "length_ang": 1.426, "bond_order": 0.35}, {"atoms": "O7–H13", "length_ang": 1.209, "bond_order": 0.41}]}, {"point": "the products' complex", "molecules": "SiH₂O₂F₃⁻ + CH₄ + H₂O", "free_energy_at_25_C_kJ_per_mol": {"ωB97M-V": -158.4, "PBE0-D3(BJ)": -144.0, "r²SCAN-D4": -155.1, "LC-ωPBE-D3(BJ)": -153.5, "CCSD(T)": -160.1, "ωB97M-V in C-PCM": -168.9}, "energy_without_thermal_terms_by_ωB97M-V_kJ_per_mol": -219.7, "centre": "Si2", "centre's_charge": 2.0, "centre's_neighbours": [{"atoms": "Si2–C5", "group": "CH₄, which leaves", "length_ang": 4.257, "bond_order": 0, "charge": -0.67}, {"atoms": "Si2–F1", "group": "F", "length_ang": 1.705, "bond_order": 0.5, "charge": -0.66, "hydrogen_bonds_accepted": 0}, {"atoms": "Si2–F3", "group": "F", "length_ang": 1.647, "bond_order": 0.58, "charge": -0.61, "hydrogen_bonds_accepted": 0}, {"atoms": "Si2–F4", "group": "F", "length_ang": 1.707, "bond_order": 0.5, "charge": -0.66, "hydrogen_bonds_accepted": 0}, {"atoms": "Si2–O6", "group": "OH", "length_ang": 1.678, "bond_order": 0.68, "charge": -0.89, "hydrogen_bonds_accepted": 1}, {"atoms": "Si2–O7", "group": "OH", "length_ang": 1.669, "bond_order": 0.71, "charge": -0.93, "hydrogen_bonds_accepted": 0}]}], "barrier": {"at_25_C_kJ_per_mol": {"ωB97M-V": 141.8, "PBE0-D3(BJ)": 138.4, "r²SCAN-D4": 127.9, "LC-ωPBE-D3(BJ)": 140.1, "CCSD(T)": 150.5, "ωB97M-V in C-PCM": 142.3}, "range_over_the_methods_kJ_per_mol": 22.6, "that_range_as_percent_of_ωB97M-V's_barrier": 16, "by_ωB97M-V_it_runs": "from intermediate 1 to saddle 2", "its_parts_by_ωB97M-V_kJ_per_mol": {"energy_in_a_vacuum": 166.9, "the_continuum": -18.9, "zero_point_energy": -11.2, "thermal_enthalpy": -3.2, "minus_T_times_entropy": 8.3}, "the_same_rise_by_the_structures'_B3LYP-D4_kJ_per_mol": 159.0}, "rates": [{"celsius": 25, "barrier_by_ωB97M-V_kJ_per_mol": 141.8, "log10_of_the_rate_per_second_with_1_mol_per_L_of_etchant": {"ωB97M-V": -12.0, "PBE0-D3(BJ)": -11.5, "r²SCAN-D4": -9.6, "LC-ωPBE-D3(BJ)": -11.8, "CCSD(T)": -13.6, "ωB97M-V in C-PCM": -12.1}, "log10_of_the_dilute_rate_constant_from_the_separate_reactants_by_ωB97M-V_L_per_mol_s": -1.9}, {"celsius": 80, "barrier_by_ωB97M-V_kJ_per_mol": 143.0, "log10_of_the_rate_per_second_with_1_mol_per_L_of_etchant": {"ωB97M-V": -8.3, "PBE0-D3(BJ)": -7.8, "r²SCAN-D4": -6.2, "LC-ωPBE-D3(BJ)": -8.0, "CCSD(T)": -9.6, "ωB97M-V in C-PCM": -8.4}}], "net_reaction": {"about": "That bond's reaction with the neutral reagent, between separate molecules in the continuum with no explicit water, each at 1 mol/L but for water, which is pure. Against eight measured equilibria, ωB97M-V's net reactions are 28 kJ/mol (109%) too favourable for the four in which HF replaces a borate's OH, and 6 (47%) off on average for the rest.", "smiles": "C[Si](F)(F)F + O >> C + O[Si](F)(F)F", "free_energy_at_25_C_kJ_per_mol": {"ωB97M-V": -81.3, "PBE0-D3(BJ)": -76.2, "r²SCAN-D4": -86.6, "LC-ωPBE-D3(BJ)": -76.2, "CCSD(T)": -84.9, "ωB97M-V in C-PCM": -90.8}, "energy_without_thermal_terms_by_ωB97M-V_kJ_per_mol": -70.7}, "other_saddles_or_held_points": {"about": "These are the structures' own B3LYP-D4 energies, with no thermal terms, above the reactants' complex. None is on the paths above.", "list": [{"between": ["intermediate 1", "an adduct"], "is_a_saddle": true, "energy_kJ_per_mol": -37.9, "changing_bonds_ang": ["Si–O 2.44"]}]}, "starts_in_the_search": 7699, "series": ["Si–CH₃, with OH or F on the centre, in which what changes is the number of F groups on the centre", "SiF₃ bound to an organic group, in which what changes is the group that leaves", "SiF₃ bound to a bridging C, in which what changes is the group that leaves", "SiF₃–CH₃ with each etchant"], "structures_ang": {"the separate cluster": ["C -0.373 -0.771 -0.523", "Si 0.302 0.623 0.422", "F 0.434 0.323 1.987", "F 1.766 1.061 -0.048", "F -0.587 1.948 0.321", "H 0.281 -1.651 -0.417", "H -0.444 -0.506 -1.590", "H -1.378 -1.027 -0.152"], "the reactants' complex": ["F 0.142 -0.817 1.624", "Si 1.566 -0.508 0.962", "F 2.166 0.745 1.753", "F 2.481 -1.740 1.427", "C 1.555 -0.331 -0.844", "O -1.975 -1.662 -0.534", "O -1.885 0.844 -1.151", "O -0.512 2.106 0.634", "H 1.125 -1.235 -1.303", "H 0.959 0.541 -1.146", "H 2.589 -0.208 -1.205", "H -1.528 -1.718 0.323", "H -1.955 -0.661 -0.769", "H -2.780 1.208 -1.207", "H -0.862 1.830 1.493", "H -1.086 1.608 -0.058"], "saddle 1": ["F 2.509 -1.414 -0.814", "Si 1.696 -0.075 -1.138", "F 0.601 -0.412 -2.253", "F 2.770 0.792 -1.971", "C 1.146 0.897 0.299", "O -2.329 -0.455 -0.321", "O -2.261 0.966 1.831", "O -0.277 -1.993 -0.023", "H 0.469 1.698 -0.039", "H 2.026 1.363 0.772", "H 0.623 0.275 1.035", "H -2.171 0.113 -1.088", "H -1.331 1.202 1.961", "H -2.273 0.420 0.958", "H -1.094 -1.379 -0.140", "H -0.106 -1.998 0.930"], "intermediate 1": ["F 1.499 1.587 1.788", "Si 0.098 1.117 0.881", "F -1.298 0.829 -0.128", "F -0.556 2.598 1.229", "C -0.313 -0.337 1.978", "O 1.049 0.967 -0.508", "O 0.964 -1.123 -2.294", "O -1.709 -1.521 -1.501", "H -0.493 -1.236 1.367", "H -1.248 -0.134 2.527", "H 0.474 -0.561 2.711", "H -1.693 -0.706 -0.961", "H 1.005 -0.346 -1.684", "H 1.987 1.140 -0.334", "H 1.039 -0.747 -3.183", "H -0.805 -1.527 -1.886"], "saddle 2": ["F -0.562 1.359 -1.253", "Si 0.202 0.059 -0.458", "F 1.709 0.606 -0.975", "F 0.890 -1.322 0.219", "C -1.767 -0.813 -0.119", "O 2.458 0.850 2.550", "O -0.047 -0.970 -2.034", "O 0.175 0.841 1.069", "H -1.598 -1.365 0.815", "H -2.349 0.097 0.076", "H -2.430 -1.460 -0.732", "H -0.212 1.727 1.032", "H -1.008 -1.042 -1.304", "H -0.284 -0.420 -2.799", "H 3.181 1.001 1.923", "H 1.641 0.852 1.990"], "the products' complex": ["F 0.900 -1.466 -0.015", "Si 1.743 -0.268 0.857", "F 3.027 -1.290 0.990", "F 2.625 0.918 1.711", "C -2.434 -0.194 0.037", "O 1.664 0.725 -0.494", "O 0.604 -0.270 2.077", "O -0.014 0.683 -2.668", "H -2.316 -0.707 -0.930", "H -3.467 0.168 0.138", "H -1.738 0.656 0.088", "H 2.081 1.590 -0.369", "H -2.209 -0.899 0.851", "H -0.132 -0.877 1.911", "H 0.571 0.672 -1.874", "H -0.905 0.560 -2.310"]}, "run_times": ["search by a learned potential (OrbMol-v2) plus a model of solvation, 2 runs (8 to 16 atoms): 162 to 1,357 s each on 16 vCPUs (AMD EPYC, Intel Xeon).", "convergence of saddles, with the descents to their ends, by B3LYP-D4 in C-PCM water, in PySCF, 4 runs (16 atoms): 454 to 660 s each on 4 vCPUs (AMD EPYC).", "relaxation of the lowest candidates by B3LYP-D4 in C-PCM water, in PySCF, 8 runs (3 to 16 atoms): 16 to 375 s each on 4 vCPUs (AMD EPYC).", "vibrations by B3LYP-D4 in C-PCM water, in PySCF, 5 runs (16 atoms): 130 to 210 s each on 16 vCPUs (AMD EPYC).", "def2-TZVPD single points in PySCF, in four functionals in SMD water, and in ωB97M-V also in C-PCM and a vacuum, 12 runs (3 to 16 atoms): 18 to 455 s each on 4 vCPUs (AMD EPYC, Intel Xeon).", "search by a learned potential (OrbMol-v2) plus a model of solvation, 4 runs (3 to 8 atoms): 10 to 93 s each on 4 vCPUs (AMD EPYC).", "vibrations by B3LYP-D4 in C-PCM water, in PySCF, 5 runs (3 to 8 atoms): 7 to 71 s each on 4 vCPUs (AMD EPYC)."]}